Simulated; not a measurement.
{"formula": "BaSrCu2O4", "space_group": "P4/mmm", "property": "refractive index and optical absorption", "method": {"name": "r²SCAN by independent particles, moved to HSE06's gap, without excitons, local fields, phonons or spin–orbit coupling", "program": "dft", "known_error": "We have no test on magnets, and in our tests on 54 other crystals with direct gaps over 1.2 eV, it missed the refractive index measured below the gap by 3% on average."}, "notes": ["The onsets share the error of HSE06's gap. In our tests on nine magnetic oxides of copper, HSE06's gap was always wider than the measured one, by 1.4 eV on average.", "The remaining notes are on the crystal's structure and ground state.", "r²SCAN can choose the wrong magnetic order, or give one to a crystal that really has none."], "caution": "Some of these results are doubtful; see the notes after them.", "values": {"refractive_index_at_long_wavelengths": 2.58, "electronic_permittivity": 6.65, "refractive_index_at_589_nm": 3.27, "refractive_index_at_589_nm_by_polarisation": {"across c": 3.73, "along c": 2.04}, "birefringence_at_long_wavelengths": 0.849, "birefringence_at_589_nm": 1.689, "abbe_number": null, "onset_of_direct_absorption_at_1_per_μm_eV": 2.51, "onset_above_band_gap_eV": 0.57, "onset_of_direct_absorption_at_10_per_μm_eV": 2.54, "direct_absorption_at_589_nm_per_μm": 0, "efficiency_of_an_ideal_solar_cell_0.5_μm_thick_by_direct_absorption_percent": 9.7}, "structure": {"cell": {"a": 3.938, "c": 7.266}, "sites": [["Ba", "1a", 0, 0, 0], ["Sr", "1b", 0, 0, 0.5], ["Cu", "2h", 0.5, 0.5, 0.2695], ["O", "4i", 0, 0.5, 0.2662]], "relaxed_in": "r²SCAN", "starting_structure": "a calculated one from the Materials Project"}, "ground_state": {"method": "r²SCAN", "program": "dft", "energy_above_hull_meV_per_atom": 36, "magnetic_order": "antiferromagnetic"}, "notes_on_the_results": {"notes": ["Every transition is moved up by 1.47 eV, which makes the least direct gap 2.26 eV, as in HSE06. The band gap in HSE06 is 1.93 eV, and without phonons nothing is absorbed between the two.", "The transition across r²SCAN's least direct gap is forbidden or nearly so: its Kane energy 2|p|²/m is under 0.01 eV. The first transition at that point whose mean Kane energy is 1 eV or more lies 2.69 eV higher.", "Some polarisation reaches 1 per μm at 2.50 eV, and at 2.60 eV all of them do, a spread of 0.10 eV. By axis, it is first reached at 2.50 eV across c and 2.60 eV along c.", "Up to 9 eV, the mean ε₂, smoothed by 0.1 eV, has peaks of 23 at 2.7 eV and 3.0 at 5.2 eV.", "The mean index rises by 3.4269 from 656 to 486 nm, for an Abbe number of 0.7, which doesn't count, since the crystal absorbs at or near those wavelengths.", "Sunlight (AM1.5G) offers 16.2 mA/cm² above the band gap of 1.93 eV, of which a film 500 nm thick on a mirror, with no reflection at its front, absorbs 6.5 by direct transitions. With only the radiative loss of a perfect absorber with that gap, a film's efficiency would be 9.7%. With so indirect a gap a real film also absorbs with a phonon's help, as silicon does, and could be far more efficient. That is as uncertain as the absorption near the edge.", "The shift exceeds the gap that it corrects, so the strength of the absorption near the edge is uncertain. Where that absorption is strong, the index is uncertain too, even at long wavelengths. In a magnet one shift for all transitions is crude, and those within an ion's own shell, which colour many such crystals, are missing.", "The remaining notes are on the crystal's structure and ground state.", "Without a U, the gap in r²SCAN of a compound with moments on an open d shell can be several times too narrow."]}, "run_times": {"this_property": ["HSE06 single point (16 atoms, 32 k-points, spin-polarised): 21 s on 16 vCPUs (AMD EPYC).", "r²SCAN single point with independent-particle optics (16 atoms, 400 k-points, 100-point k-mesh for the optics, 151 bands, k·p interpolation between the k-points, spin-polarised): 65 s on 16 vCPUs (Intel Xeon).", "r²SCAN single point with independent-particle optics (16 atoms, 400 k-points, 1 k-point for the optics, 41 empty bands, spin-polarised): 29 s on 16 vCPUs (AMD EPYC).", "Together these used 31 vCPU-minutes."]}}